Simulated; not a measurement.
{"formula": "In2GaSn", "space_group": "Fm-3m", "property": "optical response and colour of a metal", "method": {"name": "r²SCAN", "program": "dft", "known_error": "In our tests on 21 metals, its reflectance near 633 nm missed the measured one by 4 percentage points in the median, but by 19 to 28 in copper, TiN and AuAl₂, and in an earlier test by 38 in VN."}, "notes": ["The spectrum is that of independent particles, without local fields or spin–orbit coupling. The free electrons' damping isn't calculated, but taken as 0.1 eV. The transitions between bands are smeared by 0.1 eV, and their lifetimes, which would smooth peaks and dips, are left out.", "A reflectance is a flat surface's at normal incidence, and the colour is that of its mirror reflection in daylight. They and ε are means over polarisations. The film is free-standing and has that mean ε, and the sunlight is AM1.5G. The sphere is far smaller than the wavelength, and a value for a range is a mean over photon energy.", "The lowest plasmon is taken as the first energy at which ε₁ rises through zero with an ε₂ under 2, or under 5 if that zero is sharp. The strongest peak of energy loss can lie far higher. Over 8 eV ε₁ often grazes zero, so the plasmon can be many eV wide, and another zero could have counted. Its energy hasn't been tested against measurement.", "The remaining notes are on the crystal's structure and ground state.", "r²SCAN puts grey tin, the reference for Sn, about 0.1 eV per atom too far below white tin, the metal (against the real difference in Mehl et al., arXiv:2010.07168). So a metal's formation energy can be about 0.1 eV too high for each Sn atom, as our fit to measured intermetallics also finds, with a wide scatter. That changes its energy above the hull only where elemental Sn is a competing phase."], "structure": {"cell": {"a": 7.368}, "sites": [["In", "8c", 0.25, 0.25, 0.25], ["Ga", "4a", 0, 0, 0], ["Sn", "4b", 0.5, 0.5, 0.5]], "relaxed_in": "r²SCAN", "starting_structure": "a calculated one from the Alexandria database"}, "values": {"unscreened_plasma_energy_of_free_electrons_eV": 9.44, "lowest_plasmon_eV": 12.12, "interband_onset_eV": null, "reflectance_percent": {"450 nm": 91, "550 nm": 90, "633 nm": 90, "650 nm": 89}, "permittivity_at_633_nm": {"ε1": -50, "ε2": 21}, "interband_ε2": {"0.5 eV": 105, "0.75 eV": 70, "1 eV": 52, "1.25 eV": 54, "1.5 eV": 57, "2 eV": 19, "3 eV": 4.4, "5 eV": 0.95}, "plasmonic_quality_−ε1/ε2_at_633_nm": 2.3, "colour_CIELAB": {"L*": 96, "a*": 0, "b*": 0, "C*": 0}, "sunlight_absorbed_by_an_opaque_piece_percent": 11, "daylight_through_a_10_nm_film_percent": 11, "absorption_of_a_small_sphere_in_water_um2_per_um3": {"400 to 700 nm": 3.0, "700 to 1350 nm": 1.2}, "mean_interband_ε2_from_800_to_2500_nm": 62}, "ground_state": {"method": "r²SCAN", "program": "dft", "energy_above_hull_meV_per_atom": 137, "magnetic_order": "none"}, "notes_on_the_results": {"notes": ["With the transitions between bands, the lowest plasmon lies at 12.12 eV, where the mean ε₁ rises through zero and ε₂, with the free electrons' part, is 0.12.", "The mean ε₂ of the transitions between bands is already over 1 at 0.3 eV, the lowest energy that is looked at, so no onset is given. A clear window, in which it stays under 1 just above the plasmon, is looked for only where the plasmon lies under 5 eV.", "The absorption of a small sphere of it in water has no strong, clear peak between 0.5 and 5 eV, but rises to 56 μm² per μm³ by 5 eV. The sphere's plasmon needs ε₁ near −3.5 and a small ε₂."]}, "run_times": {"this_property": ["r²SCAN single point with independent-particle optics (4 atoms, 9×9×9 k-mesh, 58 bands, k·p interpolation between the k-points): 43 s on 4 vCPUs (Intel Xeon)."]}}